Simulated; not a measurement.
{"formula": "Cu3ZnSi", "space_group": "R-3m", "property": "orbital make-up of the electronic states", "method": {"name": "r²SCAN, with Löwdin's projections of the states", "program": "our DFT code", "known_error": "In our tests on 61 crystals, our DFT code and VASP agreed within 0.05 eV on a centre and 1 point on a share nine times in ten, but another choice of orbitals often changes a share by 10 to 60% of itself, and typically moves a centre by 0.1 eV, or by 0.3 for an early metal's d and 0.7 for a metal's p."}, "notes": ["Our DFT code projects the states on free atoms' orbitals, made orthogonal by Löwdin's method, and our own script averages over energy, so counts and shares are approximate.", "A shell's centre is the mean energy of the middle 80% of its filled states, over all its element's atoms, and its marks are the means around their 10% and 90% points. Its count includes its share of the bonds, so a formally empty shell has one too.", "In our tests against measurement (in arXiv:1505.05245 and arXiv:2007.11150), r²SCAN put the d states of Zn and Cd 1.6 to 3.2 eV too high.", "Energies are from the Fermi level, and states are counted down to −12 eV, or −17 for Zn 3d and Si 3p. A shell may have gaps between its marks, so its centre is a mean and needn't be a level. Weight in a distant band can pull a mark far out, and the centre too.", "Densities of states are of both spins, and are converged to about 5%, except beside narrow peaks and in dips. Those at the Fermi level are averaged over about 0.1 eV, so beside a steep edge they take in its tail."], "caution": "Some of these results are doubtful; see the notes after them.", "values": {"filled_shells": {"Cu 3d": {"electrons_per_atom": 9.8, "centre_eV": -3.72, "lower_mark_eV": -5.1, "upper_mark_eV": -2.6}, "Zn 3d": {"electrons_per_atom": 10.0, "centre_eV": -7.64, "lower_mark_eV": -7.9, "upper_mark_eV": -7.0}, "Si 3p": {"electrons_per_atom": 3.3, "centre_eV": -4.01, "lower_mark_eV": -7.9, "upper_mark_eV": -0.7}}, "states_at_the_fermi_level_per_eV_per_atom": 0.25, "mean_states_per_eV_per_atom_in_ranges_from_the_fermi_level": {"−1.5 to 0 eV": 0.33, "−0.3 to 0 eV": 0.28, "0 to 0.3 eV": 0.21, "0 to 1.5 eV": 0.23}, "shares_at_the_fermi_level_percent": {"Si 3p": 27, "Cu 3d": 20, "the rest": 52}, "states_at_the_fermi_level_per_eV_per_atom_of_its_element": {"Cu 3d": 0.086, "Zn 3d": 0.005, "Si 3p": 0.34}}, "structure": {"cell": {"a": 5.065, "c": 17.951}, "sites": [["Cu", "18h", 0.1645, 0.8355, 0.4384], ["Zn", "6c", 0, 0, 0.1126], ["Si", "6c", 0, 0, 0.3314]], "relaxed_in": "r²SCAN", "starting_structure": "a calculated one from the Alexandria database"}, "ground_state": {"method": "r²SCAN", "program": "our DFT code", "energy_above_hull_meV_per_atom": 77, "magnetic_order": "none"}, "notes_on_the_results": {"notes": ["Within 1.5 eV of the Fermi level the density of states, per eV and atom and averaged over about 0.1 eV, is highest (0.39) at −1.20 eV. Within 1.5 eV of the Fermi level it is lowest (0.17) at +0.50 eV.", "The rest of the states lies in shells that aren't named, such as most elements' outer s, or in no orbital, as between the atoms. At the Fermi level it is so large that the named shells are a poor description. Most metals' empty p shells aren't projected on, so their neighbours' counts and shares take in part of that weight."]}, "run_times": {"this_property": ["Our DFT code, r²SCAN single point with density of states (10 atoms, 8×8×8 k-mesh, 16×16×16 k-mesh for the density of states): 20 s on 16 vCPUs (AMD EPYC)."]}}